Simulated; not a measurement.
{"formula": "TiCoPd", "space_group": "C2/m", "property": "magnetic moments under pressure", "method": {"name": "r²SCAN, from cells of slightly less and more volume with the shape and atoms relaxed, at 0 K", "program": "dft", "known_error": "In our tests of r²SCAN on three strongly magnetic metals, the net moment's fall with pressure was within 12% of the measured one in two of them, but three times too small in YFe₂, and in 29 crystals whose d ln m/d ln V was 1 or more, another meta-GGA found no magnetic order in half, and typically differed by a factor of two in the rest."}, "notes": ["The remaining notes are on the crystal's structure and ground state.", "r²SCAN puts the magnetic metals Cr, Fe and Co too low in energy beside many of their compounds, so one that has been made can seem unstable, most of all where that element is among its competing phases.", "r²SCAN can give a metal moments that are too large, or that the real one lacks, and can choose the wrong order."], "values": {"log_moment_slope_with_log_volume": 1.27, "hydrostatic_bulk_modulus_GPa": 167}, "structure": {"cell": {"a": 9.137, "b": 3.004, "c": 6.483, "beta": 110.48}, "sites": [["Ti", "4i", 0.0172, 0, 0.2419], ["Co", "4i", 0.3397, 0, 0.9539], ["Pd", "4i", 0.3329, 0, 0.389]], "relaxed_in": "r²SCAN", "starting_structure": "a calculated one from the Alexandria database"}, "ground_state": {"method": "r²SCAN", "program": "dft", "energy_above_hull_meV_per_atom": 51, "magnetic_order": "antiferromagnetic"}, "notes_on_the_results": {"notes": ["With 2% less and more volume (steps of 0.02 in ln V), and the shape and atoms relaxed, in the same magnetic order, the pressure changes by +3.50 and −3.19 GPa, which is a bulk modulus of 167 GPa. Each 1% of volume changes a by 0.27%, b by 0.50% and c by 0.24%, and the angles too.", "The integral of the spin density's size, which is 0.74 μB per atom, changes by −2.60% when squeezed and by +2.48% when stretched, so d ln m/d ln V is 1.27."]}, "run_times": {"this_property": ["r²SCAN relaxation in a fixed cell, 9 runs (12 atoms, 576 k-points, spin-polarised): from 28 s (4 steps) to 1.7 min (2 steps) on 16 vCPUs, summing to 9.5 min."]}}